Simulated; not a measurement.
{"subject": "Segregation of C as an interstitial to the Σ9 (221)[1-10] symmetric tilt boundary of CoSi2 (fluorite)", "series": ["Guests as interstitials at the Σ9 (221)[1-10] symmetric tilt boundary of CoSi2 (fluorite), in which the guest changes", "C as an interstitial at the grain boundaries of CoSi2 (fluorite), in which the boundary changes"], "method": "Plane-wave PAW r²SCAN, at a cutoff of 510 eV, with no spin–orbit coupling, zero-point energy or entropy. The periodic cell has 252 sites and one guest for every 1.27 nm² of the boundary, 11.3 Å from its images. Its size is fixed, and its second boundary, whose atoms are held, is 12.5 Å away. The learned potential PET-MAD proposed forms at the boundary from 63 starts. r²SCAN relaxed 6 of those forms, mostly the likeliest to be lowest. The perfect crystal, in a cell of 96 sites, was searched likewise. The potential also started the guest on the host's sites, with that atom pushed into a hole or onto the face, and in further holes. Forms that DFT found lower from those are included. Throughout, the perfect crystal included, the guest is an added atom. It may prefer another sort of site, which isn't compared here. A guest beside a vacancy wasn't tried, and a large one may lie lower there. Relaxations ran to 0.015 eV/Å, looser than the program's default, on 4 k-points with a Gaussian smearing of 0.25 eV. Each energy is a single point on 20 k-points, at a smearing of 0.15 eV, with a search for lower electronic states, extrapolated to no smearing. In those the program solves a few k-points and interpolates to the rest, which isn't its default, and the search's trials take a coarser mesh. The other cells' meshes are about as dense. The other methods are such single points on r²SCAN's lowest structures, scaled to their own volume of CoSi2: PBEsol (390 eV, lengths × 0.9993) and RPBE (390 eV, lengths × 1.0144). Neighbours are an element's atoms up to 1.25 times as far as its nearest. A segregation energy is a form's energy less that of the guest's lowest form in the perfect crystal, so a negative one means that the boundary binds it. Whether the guest would dissolve or precipitate isn't tested.", "known_errors": "In our tests on 6 cases in conducting compounds, twice the area moved the lowest segregation energy by 0.03 eV on average (3% of the mean size, and at most 0.05 eV), and the change in the work of separation by 0.02 eV on average (2% of the mean size, and at most 0.03 eV). Harder searches on other potentials found a form over 0.05 eV lower, in the bulk or at the boundary, in 1 of 20 random cases, and on the faces in 1 of 20. The wider cells were of NiAl, RuAl and TiN, the searches were in those, ZrN and TaN, and neither had a silicide or an antisite. An added guest in a conducting compound has many forms. ", "lab_check": "Too few measurements could be compared to pass or fail our segregation energies in conducting compounds. Against the only one, a loosely measured free energy in NiAl, r²SCAN bound the guest too strongly, by 438% of the measured size.", "clean_boundary": {"method": "r²SCAN", "crystal": "fluorite", "sigma": 9, "disorientation_deg": 38.94, "energy_J_m2": 0.974, "excess_volume_A": 0.09, "work_of_separation_J_m2": 2.75, "roomiest_hole_radius_A": 2.41, "roomiest_hole_radius_in_the_bulk_A": 2.3, "repeat_in_coincidence_cells": 1, "found_by": "A search of 718 trials on interatomic potentials, ranked by the learned PET-MAD, varied the grains' slide, the boundary's number of atoms and its repeat, at the crystal's composition. r²SCAN relaxed the lowest candidates, and this is the lowest of those that ended soundly, or the simplest that ties with it. Another form lies within 3% of its energy."}, "doubts": ["Some of these results are doubtful; see the notes after them."], "in_the_perfect_crystal": [{"form": "on a site of Co, whose atom it has pushed into a hole", "r²SCAN": {"site_without_the_guest": {"neighbours": "8 Si at a mean 2.30 Å", "Voronoi_volume_A3": 10.6}, "guest_to_the_pushed_atom_A": 4.67, "guest_to_neighbours_A": {"Si": [2.11, 2.12, 2.13, 2.13, 2.23, 2.56, 2.57, 2.62]}, "guest_Voronoi_volume_A3": 10.4, "largest_move_of_the_host_but_for_the_pushed_atom_A": 0.26, "guest_Bader_charge_e": -2.26}}, {"form": "interstitial", "r²SCAN": {"nearest_site_of_the_clean_cell_A": 1.33, "guest_to_neighbours_A": {"Si": [1.74, 1.74], "Co": [1.81, 1.82]}, "guest_Voronoi_volume_A3": 10.2, "largest_move_of_the_host_A": 0.41, "guest_Bader_charge_e": -2.05, "above_the_lowest_eV": 0.9}}], "at_the_boundary": [{"form": "interstitial, 0.4 Å from the plane", "such_places_per_nm2": 4.72, "r²SCAN": {"nearest_site_of_the_clean_cell_A": 1.54, "guest_to_neighbours_A": {"Si": [1.83, 1.86, 1.88], "Co": [1.89]}, "guest_Voronoi_volume_A3": 12.0, "largest_move_of_the_host_A": 0.36, "guest_Bader_charge_e": -2.35, "segregation_energy_eV": -0.46}}, {"form": "interstitial, 0.8 Å from the plane", "such_places_per_nm2": 9.44, "r²SCAN": {"nearest_site_of_the_clean_cell_A": 1.57, "guest_to_neighbours_A": {"Co": [1.77, 1.81], "Si": [1.83, 1.84]}, "guest_Voronoi_volume_A3": 10.7, "largest_move_of_the_host_A": 0.28, "guest_Bader_charge_e": -1.9, "segregation_energy_eV": -0.14}}, {"form": "interstitial, 0.3 Å from the plane", "such_places_per_nm2": 9.44, "r²SCAN": {"nearest_site_of_the_clean_cell_A": 1.18, "guest_to_neighbours_A": {"Si": [1.83, 1.95], "Co": [1.89, 2.07, 2.11]}, "guest_Voronoi_volume_A3": 10.0, "largest_move_of_the_host_A": 0.79, "guest_Bader_charge_e": -1.92, "segregation_energy_eV": -0.06}}, {"form": "interstitial, on the plane", "such_places_per_nm2": 9.44, "r²SCAN": {"nearest_site_of_the_clean_cell_A": 1.18, "guest_to_neighbours_A": {"Si": [1.77, 1.86], "Co": [1.81, 1.93]}, "guest_Voronoi_volume_A3": 11.2, "largest_move_of_the_host_A": 0.6, "guest_Bader_charge_e": -1.82, "segregation_energy_eV": 0.1}}, {"form": "near a site of Co, whose atom it has pushed into a hole, 2.0 Å from the plane", "such_places_per_nm2": 4.72, "r²SCAN": {"site_without_the_guest": {"neighbours": "8 Si at a mean 2.31 Å", "Voronoi_volume_A3": 10.7}, "guest_to_the_pushed_atom_A": 1.98, "guest_off_that_site_A": 0.8, "guest_to_neighbours_A": {"Si": [1.92, 1.93, 1.96, 2.04, 2.25], "Co": [1.98]}, "guest_Voronoi_volume_A3": 9.0, "largest_move_of_the_host_but_for_the_pushed_atom_A": 0.65, "guest_Bader_charge_e": -2.64, "segregation_energy_eV": 0.42}}], "lowest_form": {"segregation_energy_eV": {"r²SCAN": -0.46, "RPBE": -0.58}, "agreement": "The methods agree on the sign. In r²SCAN and RPBE the boundary binds the guest. They span 0.12 eV, or 21% of the largest."}, "cohesion": {"method": "The cell is parted at the weakest cut that was found for the clean boundary (others may be as weak) by 13 Å of vacuum, with a dipole correction, and relaxed. The change in the work of separation is the guest's energy on the faces less that in its lowest form at the boundary (Rice and Wang's measure), so a positive one strengthens it and a negative one embrittles it. This is ideal brittle parting, with no plasticity, and it matters only as far as the guest gathers there. r²SCAN relaxed 5 of the potential's forms on the faces.", "lab_check": "Too few measurements could be compared to pass or fail our changes to cohesion in conducting compounds. r²SCAN had the right sign for 0 of 2 guests that mechanical tests find to strengthen NiAl's boundaries, or for 2 of 2 with the guest left where the cut finds it. No other compound was checked.", "doubts": ["Some of these results are doubtful; see the notes after them."], "with_the_guest_in_its_lowest_form_on_or_just_under_either_face": {"form": "added, 0.8 Å beneath the outermost plane of a face that ends in Co and Si, though open to the vacuum, on a site of Co, whose atom it has pushed out", "r²SCAN": {"site_without_the_guest": {"neighbours": "6 Si at a mean 2.29 Å"}, "guest_to_the_pushed_atom_A": 4.35, "guest_off_that_site_A": 0.54, "guest_to_neighbours_A": {"Si": [1.93, 1.94, 1.94, 2.04]}, "largest_move_of_the_host_but_for_the_pushed_atom_A": 0.44, "guest_Bader_charge_e": -2.6, "change_in_work_function_eV": -0.11, "segregation_energy_eV": -1.76}, "change_in_work_of_separation_eV_per_guest": {"r²SCAN": -1.3, "RPBE": -1.05}, "at_this_coverage": {"r²SCAN": {"J_m2": -0.16, "percent_of_the_clean_work": -6.0}}, "agreement": "The methods agree on the sign. In r²SCAN and RPBE it lowers the work of separation of the boundary. They span 0.25 eV, or 19% of the largest."}, "with_the_guest_left_where_that_cut_finds_it": {"form": "added, 0.8 Å beneath the outermost plane of a face that ends in Co and Si, though open to the vacuum", "r²SCAN": {"guest_to_neighbours_A": {"Si": [1.72, 1.73], "Co": [2.06]}, "largest_move_of_the_host_A": 0.46, "guest_Bader_charge_e": -1.96, "change_in_work_function_eV": -0.01, "segregation_energy_eV": -0.17}, "change_in_work_of_separation_eV_per_guest": {"r²SCAN": 0.29, "RPBE": 0.25}, "at_this_coverage": {"r²SCAN": {"J_m2": 0.04, "percent_of_the_clean_work": 1.3}}, "agreement": "The methods agree on the sign. In r²SCAN and RPBE it raises the work of this parting, which isn't the easiest. They span 0.04 eV, or 14% of the largest."}, "notes_on_the_results": {"doubts": ["In a form that counts on the faces, the pushed Co atom lies 4.3 Å from the guest. So they're nearly two separate defects, which may gain more by parting further than was allowed."]}}, "structure": {"about": "The lowest form at the boundary, relaxed in r²SCAN, in Å, from the guest outwards. The boundary is normal to z.", "cell": [[11.276, 0.0, 0.0], [0.0, 11.276, 0.0], [0.0, 0.0, 24.979]], "atoms": "C 0.00 0.00 0.00; Si 0.00 -1.66 -0.76; Si 0.00 1.72 0.71; Si 0.00 0.88 -1.66; Co 0.00 -0.21 1.88; Si -1.87 -1.44 1.46; Si 1.88 -1.44 1.46; Co 0.00 -0.98 -2.95; Si -1.91 0.99 2.31; Si 1.92 0.99 2.31; Co -1.87 -2.81 -0.24; Co 1.87 -2.81 -0.24; Co 1.87 2.19 -1.79; Co -1.88 2.19 -1.78; Co -1.87 2.84 0.99; Co 1.88 2.84 0.99; Si 1.88 0.30 -3.24; Si -1.88 0.30 -3.24; Si 1.88 -2.21 -2.42; Si -1.88 -2.21 -2.42; Si 0.00 -2.15 3.11; Si 0.00 -4.00 0.16; Si -3.75 -1.47 -0.43; Si 3.75 -1.47 -0.43; Si 0.00 0.35 4.08; Si -3.74 1.64 0.61; Co -3.74 -0.28 1.74; Co 3.75 -0.28 1.74; Si 3.75 1.64 0.61; Si 0.00 3.46 -2.34; Si 3.75 0.94 -1.63; Si -3.76 0.93 -1.63; Si 0.00 4.22 1.18; Co -1.86 -3.47 2.47; Co 1.87 -3.46 2.47; Si -1.88 4.20 -0.71; Si 1.88 4.20 -0.71; Co 3.75 -0.95 -2.73; Co -3.76 -0.95 -2.73; Si -1.88 3.44 3.14; Si 1.89 3.44 3.14; Si 0.00 -2.88 -4.20; Si -0.01 -0.32 -5.11; Co 1.89 1.57 4.49; Co -1.89 1.57 4.49; Si -1.88 -4.69 -1.51; Si 1.87 2.79 -4.06; Si 1.88 -4.69 -1.51; Si -1.88 2.79 -4.06; Si 0.00 -4.73 2.39; Si -3.75 -2.17 3.09; Si 3.76 -2.17 3.09; Co 0.00 5.36 -0.98; Si -3.76 -3.98 0.12; Si 3.76 -3.98 0.12; Si -3.76 0.32 4.01; Si 3.76 0.32 4.00; Co 0.00 -1.60 5.29; Si 3.76 3.47 -2.36; Si -3.76 3.47 -2.36; Si 0.00 2.82 4.89; Si -3.76 4.16 1.18; Si 3.77 4.16 1.18; Co 1.88 0.93 -5.42; Co -1.90 0.93 -5.42; Co 0.00 4.68 3.50; Co 1.88 -4.10 -3.72; Co -1.88 -4.10 -3.72; Si 1.88 -2.84 4.79; Si -1.88 -2.84 4.79; Si -5.63 -1.42 1.45; Co -0.01 4.05 -4.52; Si 1.88 -0.34 5.77; Si -1.89 -0.34 5.77; Si -5.64 0.95 2.25; Si 0.00 -5.32 -3.24; Si -0.01 2.18 -5.86; Si 3.75 -0.35 -4.99; Si 3.76 -2.82 -4.14; Si -3.76 -0.35 -4.99; Si -3.76 -2.82 -4.14; Co -5.64 -2.80 -0.23; Co 5.64 2.19 -1.77; Co -5.63 2.82 0.95; Si -3.75 -4.72 2.36; Si 3.76 -4.72 2.36; Si 5.64 0.31 -3.21; Si 5.64 -2.20 -2.38; Co -3.76 5.36 -0.99; Co 3.76 5.36 -0.99; Co 3.76 -1.60 5.26; Co -3.76 -1.60 5.26; Co -0.01 -2.21 -6.40; Si 3.77 2.83 4.88; Si -3.77 2.83 4.88; Si -1.89 -5.33 3.95; Si 1.89 -5.33 3.95; Co -3.76 4.69 3.48; Co 3.76 4.69 3.47; Co -5.64 -3.46 2.48; Si -5.64 4.20 -0.72; Si 1.88 -0.94 -6.78; Si 1.87 -3.46 -5.92; Si -1.90 -0.94 -6.78; Si -1.89 -3.46 -5.92; Co 3.75 4.05 -4.53; Co -3.76 4.05 -4.53; Si 1.88 2.20 6.67; Si -1.89 2.20 6.67; Si 3.76 -5.32 -3.25; Si -3.76 -5.32 -3.25; Si -5.64 3.43 3.10; Si 3.76 2.18 -5.86; Si -3.78 2.18 -5.86; Co 5.64 1.56 4.44; Si -0.01 -3.47 6.60; Si -5.64 -4.68 -1.51; Si 5.63 2.80 -4.06; Si 1.88 5.30 -5.03; Si -1.89 5.30 -5.03; Si -0.01 -0.94 7.49; Co 3.75 -2.20 -6.36; Co -3.77 -2.20 -6.36; Si 0.00 5.30 5.74; Co 5.63 0.92 -5.40; Co 5.64 -4.09 -3.71; Co -0.01 3.45 7.11; Si 5.64 -2.84 4.78; Co 1.88 -4.72 6.14; Co -1.89 -4.72 6.14; Si 1.87 1.55 -7.64; Si -1.90 1.55 -7.64; Si 5.63 -0.33 5.76; Co 1.87 0.32 7.98; Co -1.89 0.32 7.99; Si -0.01 4.69 -6.74; Si 3.75 -3.46 6.60; Si -3.77 -3.46 6.60; Si 3.75 -0.94 7.48; Si -3.77 -0.94 7.48; Co -0.01 2.81 -8.05; Si -0.01 1.57 8.46; Si 3.76 5.30 5.73; Si -3.77 5.30 5.73; Si 5.64 -5.32 3.94; Si -0.01 -1.58 -8.57; Si -0.01 -4.08 -7.73; Co 3.76 3.45 7.10; Co -3.77 3.45 7.11; Si 5.63 -0.94 -6.77; Si 5.63 -3.45 -5.90; Si 5.63 2.19 6.64; Si 3.75 4.70 -6.74; Si -3.77 4.70 -6.74; Si 1.88 4.71 7.51; Si -1.89 4.71 7.51; Co 1.87 -5.33 -7.25; Co -1.89 -5.33 -7.25; Co 1.87 -0.32 -9.02; Co -1.89 -0.32 -9.02; Si 5.63 5.31 -5.02; Co -0.01 -2.83 8.79; Co 3.75 2.81 -8.05; Co -3.77 2.81 -8.05; Si 3.75 1.57 8.45; Si -3.77 1.57 8.45; Si -0.01 0.92 -9.38; Si 3.75 -1.59 -8.55; Si -3.77 -1.59 -8.55; Si 1.87 -4.09 8.36; Si 3.75 -4.07 -7.71; Si -1.89 -4.09 8.36; Si -3.77 -4.07 -7.71; Si 1.87 -1.60 9.25; Co 5.63 -4.71 6.13; Si -1.89 -1.60 9.25; Si 5.63 1.54 -7.62; Si 1.87 4.04 -8.51; Si -1.89 4.04 -8.51; Co 5.63 0.32 7.98; Co 3.75 -2.83 8.79; Co -3.77 -2.83 8.79; Si -0.01 4.06 9.29; Si 3.75 0.93 -9.38; Si -3.77 0.93 -9.38; Si 1.87 0.89 10.15; Si -1.89 0.89 10.15; Si 5.63 4.71 7.51; Si 1.87 -2.19 -10.13; Si -1.89 -2.19 -10.13; Co 5.63 -5.32 -7.24; Co -0.01 -3.45 -10.03; Co 5.62 -0.32 -9.01; Si 1.87 -4.75 -9.41; Si -1.89 -4.75 -9.41; Si -0.01 3.40 -10.25; Si 3.75 4.06 9.29; Si -3.77 4.06 9.29; Si 5.63 -4.09 8.36; Si 5.63 -1.60 9.24; Si 5.63 4.04 -8.51; Co -0.01 2.19 10.76; Si -0.01 -4.71 10.11; Si -0.01 -2.23 10.98; Co 3.74 -3.45 -10.02; Co -3.77 -3.45 -10.02; Co 1.87 5.32 9.75; Co -1.89 5.32 9.75; Si 3.75 3.40 -10.25; Si -3.77 3.40 -10.25; Si 1.87 0.20 -11.31; Si -1.89 0.20 -11.31; Si 1.87 3.45 10.86; Si -1.89 3.45 10.86; Co 3.75 2.19 10.76; Co -3.77 2.19 10.76; Co -0.01 1.53 -11.53; Si 5.63 0.89 10.14; Co 1.87 -1.00 11.50; Co -1.89 -1.00 11.50; Si 3.75 -4.71 10.11; Si -3.77 -4.71 10.11; Si -0.01 0.15 11.78; Si 5.62 -2.19 -10.13; Si 3.75 -2.23 10.98; Si -3.77 -2.23 10.98; Co 1.87 4.64 -10.77; Co -1.89 4.64 -10.77; Si 5.63 -4.75 -9.41; Co 3.75 1.53 -11.53; Co -3.77 1.53 -11.53; Si 1.87 2.70 -11.88; Si -1.89 2.70 -11.88; Si -0.01 -5.49 -11.05; Si 3.75 0.15 11.78; Si -3.77 0.15 11.78; Co 5.63 5.32 9.75; Si 5.62 0.20 -11.31; Si 5.62 3.45 10.86; Si 1.87 -2.93 -12.36; Co 5.62 -1.00 11.50; Si -1.89 -2.93 -12.36; Si 3.75 -5.49 -11.05; Si -3.77 -5.49 -11.05; Co -0.01 -4.11 12.26; Co 5.62 4.64 -10.77; Si 1.87 -5.44 12.04; Si -1.89 -5.44 12.04; Si 5.62 2.70 -11.88; Co 3.75 -4.11 12.26; Co -3.77 -4.11 12.26; Si 5.62 -2.93 -12.36; Si 5.62 -5.44 12.04"}, "notes_on_the_results": {"doubts": ["In a form that counts in the perfect crystal, the pushed Co atom lies 4.7 Å from the guest. So they're nearly two separate defects, which in our tests of CoSi2 gained nothing by parting further.", "In PBEsol, at the boundary, there's no value. Another form or spin state lies over 0.05 eV below r²SCAN's lowest there, in that method."]}, "run_times": ["relaxations with the learned potential PET-MAD, which propose the guest's sites, 4 runs (96 to 252 atoms): 152 to 860 s each on 16 vCPUs (AMD EPYC).", "r²SCAN relaxation, 6 runs (96 to 97 atoms): 70 to 132 s each on 8 vCPUs (AMD EPYC).", "r²SCAN single point, with a search for lower electronic states, in the DFT code, 3 runs (96 to 97 atoms): 339 to 477 s each on 8 vCPUs (AMD EPYC).", "PBEsol stresses of the perfect crystal, for its lattice, in the DFT code (3 atoms): 6 s on 16 vCPUs (AMD EPYC).", "PBEsol single point, with a search for lower electronic states, in the DFT code, 2 runs (96 to 97 atoms): 151 to 176 s each on 8 vCPUs (AMD EPYC).", "RPBE stresses of the perfect crystal, for its lattice, in the DFT code (3 atoms): 6 s on 16 vCPUs (AMD EPYC).", "RPBE single point, with a search for lower electronic states, in the DFT code, 2 runs (96 to 97 atoms): 135 to 163 s each on 8 vCPUs (AMD EPYC).", "r²SCAN relaxation, 7 runs (252 to 253 atoms): 13 to 42 s each on one H200.", "r²SCAN relaxation, 7 runs (252 to 253 atoms): 340 to 578 s each on 16 vCPUs (AMD EPYC).", "r²SCAN relaxation, 11 runs (252 to 253 atoms): 14 to 43 s each on one H100.", "r²SCAN single point, with a search for lower electronic states, in the DFT code, 3 runs (252 to 253 atoms): 66 to 108 s each on one H200.", "r²SCAN single point, with a search for lower electronic states, in the DFT code, 3 runs (253 atoms): 921 to 1,018 s each on 32 vCPUs (AMD EPYC).", "r²SCAN single point, with a search for lower electronic states, in the DFT code, 3 runs (253 atoms): 74 to 195 s each on one H100.", "PBEsol single point, with a search for lower electronic states, in the DFT code, 4 runs (252 to 253 atoms): 30 to 46 s each on one H200.", "RPBE single point, with a search for lower electronic states, in the DFT code, 4 runs (252 to 253 atoms): 30 to 48 s each on one H200.", "PBEsol single point, with a search for lower electronic states, in the DFT code (253 atoms): 47 s on one H100.", "RPBE single point, with a search for lower electronic states, in the DFT code (253 atoms): 54 s on one H100."]}